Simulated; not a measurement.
{"formula": "Ca5Pd4", "space_group": "C2/m", "property": "orbital make-up of the electronic states", "method": {"name": "r²SCAN, with Löwdin's projections of the states", "program": "our DFT code", "known_error": "In our tests on 61 crystals, our DFT code and VASP agreed within 0.05 eV on a centre and 1 point on a share nine times in ten, but another choice of orbitals often changes a share by 10 to 60% of itself, and typically moves a centre by 0.1 eV, or by 0.3 for an early metal's d and 0.7 for a metal's p."}, "notes": ["Our DFT code projects the states on free atoms' orbitals, made orthogonal by Löwdin's method, and our own script averages over energy, so counts and shares are approximate.", "A shell's centre is the mean energy of the middle 80% of its filled states, over all its element's atoms, and its marks are the means around their 10% and 90% points. Its count includes its share of the bonds, so a formally empty shell has one too.", "Energies are from the Fermi level, and states are counted down to −12 eV. A shell may have gaps between its marks, so its centre is a mean and needn't be a level. Weight in a distant band can pull a mark far out, and the centre too.", "Densities of states are of both spins, and are converged to about 5%, except beside narrow peaks and in dips. Those at the Fermi level are averaged over about 0.1 eV, so beside a steep edge they take in its tail.", "The empty d shell of Ca is projected on for the shares, and not for the counts.", "The d shell of Ca is wide enough to take in part of the neighbours' states, so its weight at the Fermi level can be too high."], "caution": "Some of these results are doubtful; see the notes after them.", "structure": {"cell": {"a": 10.958, "b": 4.218, "c": 10.329, "beta": 111.89}, "sites": [["Ca", "2a", 0, 0, 0], ["Ca", "4i", 0.1055, 0, 0.3961], ["Ca", "4i", 0.2406, 0, 0.8213], ["Pd", "4i", 0.3861, 0, 0.3862], ["Pd", "4i", 0.4508, 0, 0.1584]], "relaxed_in": "r²SCAN", "starting_structure": "a calculated one from the Alexandria database"}, "values": {"filled_shells": {"Pd 4d": {"electrons_per_atom": 9.7, "centre_eV": -2.83, "lower_mark_eV": -3.6, "upper_mark_eV": -1.9}}, "states_at_the_fermi_level_per_eV_per_atom": 0.36, "mean_states_per_eV_per_atom_in_ranges_from_the_fermi_level": {"−1.5 to 0 eV": 0.38, "−0.3 to 0 eV": 0.37, "0 to 0.3 eV": 0.36, "0 to 1.5 eV": 0.57}, "shares_at_the_fermi_level_percent": {"Ca 3d": 41, "Pd 4d": 13, "the rest": 46}, "states_at_the_fermi_level_per_eV_per_atom_of_its_element": {"Ca 3d": 0.27, "Pd 4d": 0.1}}, "ground_state": {"method": "r²SCAN", "program": "our DFT code", "energy_above_hull_meV_per_atom": 23, "magnetic_order": "none"}, "notes_on_the_results": {"notes": ["Within 1.5 eV of the Fermi level the density of states, per eV and atom and averaged over about 0.1 eV, is highest (0.77) at +1.00 eV. Within 1.5 eV of the Fermi level it is lowest (0.34) at +0.05 eV.", "The rest of the states lies in shells that aren't named, such as most elements' outer s, or in no orbital, as between the atoms. At the Fermi level it is so large that the named shells are a poor description. Most metals' empty p shells aren't projected on, so their neighbours' counts and shares take in part of that weight.", "The remaining notes are on the crystal's structure and ground state.", "Another structure of this formula, one built by analogy with a form of Sr₅Pb₄, in space group Pnma, lies 22 meV per atom below the crystal."]}, "run_times": {"this_property": ["Our DFT code, r²SCAN single point with density of states, 2 runs (9 atoms, 9×9×9 k-mesh, 17×17×17 k-mesh for the density of states): 86 s to 2.5 min each on 16 vCPUs.", "Of these, the runs added for the analysis of the shells (methods run: r²SCAN) used 39 vCPU-minutes.", "Of these, the runs added for the analysis of the Fermi level (methods run: r²SCAN) used 23 vCPU-minutes.", "A calculation may also rest on runs that weren't added for it."]}}